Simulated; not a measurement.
{"formula": "SrAgAu10", "space_group": "Pmmm", "property": "optical response and colour of a metal", "method": {"name": "r²SCAN", "program": "dft", "known_error": "In our tests on 21 metals, its reflectance near 633 nm missed the measured one by 4 percentage points in the median, but by 19 to 28 in copper, TiN and AuAl₂, and in an earlier test by 38 in VN."}, "notes": ["The spectrum is that of independent particles, without local fields or spin–orbit coupling. The free electrons' damping isn't calculated, but taken as 0.1 eV. The transitions between bands are smeared by 0.1 eV, and their lifetimes, which would smooth peaks and dips, are left out.", "A reflectance is a flat surface's at normal incidence, and the colour is that of its mirror reflection in daylight. They and ε are means over polarisations. The film is free-standing and has that mean ε, and the sunlight is AM1.5G. The sphere is far smaller than the wavelength, and a value for a range is a mean over photon energy.", "r²SCAN puts the filled d bands of Au too high, so any transitions from them begin too low, in a true metal by some tenths of an eV.", "The lowest plasmon is taken as the first energy at which ε₁ rises through zero with an ε₂ under 2, or under 5 if that zero is sharp."], "values": {"unscreened_plasma_energy_of_free_electrons_eV": 5.29, "least_unscreened_plasma_energy_over_polarisations_eV": 4.67, "polarisation_of_plasmon_and_onset": "along a", "lowest_plasmon_eV": null, "interband_onset_eV": null, "reflectance_percent": {"450 nm": 50, "550 nm": 57, "633 nm": 58, "650 nm": 57}, "permittivity_at_633_nm": {"ε1": -3.6, "ε2": 13}, "interband_ε2": {"0.5 eV": 99, "0.75 eV": 34, "1 eV": 16, "1.25 eV": 11, "1.5 eV": 11, "2 eV": 13, "3 eV": 8.2, "5 eV": 4.7}, "plasmonic_quality_−ε1/ε2_at_633_nm": 0.29, "colour_CIELAB": {"L*": 80, "a*": -1, "b*": 6, "C*": 7}, "sunlight_absorbed_by_an_opaque_piece_percent": 35, "daylight_through_a_10_nm_film_percent": 33, "width_of_hyperbolic_range_eV": 0.0, "absorption_of_a_small_sphere_in_water_um2_per_um3": {"400 to 700 nm": 24, "700 to 1350 nm": 7.4}, "mean_interband_ε2_from_800_to_2500_nm": 27}, "structure": {"cell": {"a": 4.642, "b": 5.553, "c": 9.564}, "sites": [["Sr", "1a", 0, 0, 0], ["Ag", "1g", 0, 0.5, 0.5], ["Au", "1d", 0.5, 0, 0.5], ["Au", "1f", 0.5, 0.5, 0], ["Au", "2q", 0, 0, 0.3431], ["Au", "2r", 0, 0.5, 0.1907], ["Au", "4v", 0.5, 0.2471, 0.2485]], "relaxed_in": "r²SCAN", "starting_structure": "a calculated one from the Alexandria database"}, "ground_state": {"method": "r²SCAN", "program": "dft", "energy_above_hull_meV_per_atom": 41, "magnetic_order": "none"}, "notes_on_the_results": {"notes": ["The free electrons' plasma energy is 5.29 eV (6.0 along a, 5.1 along b and 4.7 along c). The plasmon is given for light polarised along a, where the crystal conducts best. That polarisation's ε₁ first rises through zero at 6.08 eV, but with an ε₂ of 2.9 that is too damped to count as a plasmon. With such a loss a zero counts only if its width is under a fifth of its energy, and this one's width is 5.40 eV. That polarisation has no plasmon up to 23 eV.", "For light polarised along a, the ε₂ of the transitions between bands is already over 1 at 0.3 eV, the lowest energy that is looked at, so no onset is given.", "At 633 nm, by axis, ε is −14 + 7.9i along a, 1.7 + 14i along b and 0.95 + 16i along c. Depending on the polarisation, it reflects 78% along a, 46% along b and 49% along c, a contrast of 32 points.", "The absorption of a small sphere of it in water has no strong, clear peak between 0.5 and 5 eV, but rises to 81 μm² per μm³ by 5 eV. The sphere's plasmon needs ε₁ near −3.5 and a small ε₂.", "From 1.64 eV to 2.08 eV, ε₁ is negative for one polarisation and positive for another, and that is the widest of several such stretches. But to count as hyperbolic it has to be larger in size than ε₂ in both, and no such range is 0.05 eV wide. Within that stretch it comes nearest at 1.80 eV, where ε is −18 + 10i along a, −0.38 + 14i along b and 2.4 + 13i along c."]}, "run_times": {"this_property": ["r²SCAN single point with independent-particle optics (12 atoms, 252 k-points, 126-point k-mesh for the optics, 189 bands, k·p interpolation between the k-points): 1.8 min on 4 vCPUs (Intel Xeon)."]}}